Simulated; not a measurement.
{"formula": "V5CrAl2", "space_group": "I4/mmm", "property": "magnetic ordering temperature, exchange couplings and magnons", "method": {"name": "r²SCAN linear response, with a classical Monte Carlo", "program": "The DFT code and UppASD 6.0.2"}, "notes": ["The spins are turned slightly, with all the electrons free to relax, and the energy is mapped on E = −Σ J e·e over pairs of unit vectors, so a positive J favours parallel spins.", "The Curie–Weiss temperature is much rougher than an ordering temperature, and can have the wrong sign where couplings compete.", "A coupling's neighbours are the number of such pairs that an atom of its first site has, on average.", "An element's sites are numbered as they come in the structure.", "The remaining notes are on the crystal's structure and ground state.", "r²SCAN puts the magnetic metals Cr, Fe and Co too low in energy beside many of their compounds, so one that has been made can seem unstable, most of all where that element is among its competing phases.", "r²SCAN can give a metal moments that are too large, or that the real one lacks, and can choose the wrong order."], "caution": "Some of these results are doubtful; see the notes after them.", "values": {"neel_temperature_K": 342, "mean_field_temperature_K": 442, "curie_weiss_temperature_K": 221, "model_keeps_the_order": true, "magnon_bandwidth_meV": 504, "fastest_magnon_speed_km_per_s": 80, "mean_spins_with_what_they_induce_μB": {"V2": 0.65}, "chief_couplings": [{"pair": "V2–V2", "distance_Å": 2.67, "neighbours": 1, "spins": "opposed", "J_meV": -31.3}, {"pair": "V2–V2", "distance_Å": 3.04, "neighbours": 4, "spins": "parallel", "J_meV": 5.7}, {"pair": "V2–V2", "distance_Å": 3.22, "neighbours": 1, "spins": "opposed", "J_meV": -15.7}, {"pair": "V2–V2", "distance_Å": 4.05, "neighbours": 4, "spins": "opposed", "J_meV": 6.0}, {"pair": "V2–V2", "distance_Å": 4.3, "neighbours": 4, "spins": "parallel", "J_meV": 11.3}, {"pair": "V2–V2", "distance_Å": 4.43, "neighbours": 4, "spins": "opposed", "J_meV": 4.3}, {"pair": "V2–V2", "distance_Å": 5.06, "neighbours": 2, "spins": "opposed", "J_meV": 5.2}, {"pair": "V2–V2", "distance_Å": 5.06, "neighbours": 2, "spins": "opposed", "J_meV": -4.6}]}, "structure": {"cell": {"a": 4.302, "c": 11.774}, "sites": [["V", "2a", 0, 0, 0], ["V", "8g", 0, 0.5, 0.1133], ["Cr", "2b", 0, 0, 0.5], ["Al", "4e", 0, 0, 0.2501]], "relaxed_in": "r²SCAN", "starting_structure": "a calculated one from the Alexandria database"}, "ground_state": {"method": "r²SCAN", "program": "dft", "energy_above_hull_meV_per_atom": 99, "magnetic_order": "antiferromagnetic"}, "notes_on_the_results": {"notes": ["In this calculation it is a metal.", "All of one atom's couplings add up to: V2 +114 meV. In such a sum each counts as positive where it favours this order. The model fades them out between 12 and 24 Å, and each sum is of the faded ones, though the chief couplings are given whole. Couplings that aren't listed change these sums markedly. In the model, parallel spins lie 29 meV per spin above this order, with the structure held.", "In the model this order is stable against every small turn, so no spiral, canting or other order lies lower.", "Moments this small change their size as they turn, which the model leaves out, so the temperatures may be wrong by a factor of two or more. Couplings that oppose this order cancel 43% of those that favour it. The Monte Carlo's figure is sensitive to errors in that share.", "The magnons are from linear spin-wave theory without anisotropy. The higher magnons would be broadened by the electrons' spin flips. The model holds these small moments at a fixed size, so its magnons may be far off.", "The response is on a k-mesh of 864 points, with a smearing of 0.1 eV.", "A metal's distant couplings converge slowly. In our test on 142 metals of up to 16 atoms, by the force theorem, a k-mesh 1.5 times as fine, with the couplings faded out by 36 Å, changed the mean-field temperature by a median 1%. It changed those stiffnesses and magnon speeds that we would give as values by a median 3%, and one in ten by over 14%, and it reversed the order's stability against small turns in 9 of the metals."]}, "run_times": {"this_property": ["r²SCAN single point (8 atoms, 147 k-points, spin-polarised, light settings): 7 s on 4 vCPUs (AMD EPYC).", "r²SCAN single point with exchange couplings (8 atoms, 864 k-points, spin-polarised): 10 min on 8 vCPUs (Intel Xeon).", "UppASD, classical Heisenberg Monte Carlo temperature scan with the model's ground state and spin waves (4 spins and 4,264 couplings per cell, supercells of some thousands of spins): 6.3 min on 4 vCPUs (AMD EPYC).", "Together these used 1.8 vCPU-hours."]}}